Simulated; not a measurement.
{"subject": "Segregation of Sn in place of Al to the (112)[1-10] symmetric tilt boundary of CuAl2 (θ phase)", "series": ["Guests in place of Al at the (112)[1-10] symmetric tilt boundary of CuAl2 (θ phase), in which the guest changes", "Sn in place of Al at the grain boundaries of CuAl2 (θ phase), in which the boundary changes"], "method": "Plane-wave PAW r²SCAN, at a cutoff of 450 eV, with no spin–orbit coupling, zero-point energy or entropy. The periodic cell has 138 sites and one guest for every 0.83 nm² of the boundary, 9.8 Å from its images. Its size is fixed, and its second boundary, whose atoms are held, is 12.1 Å away. The learned potential PET-MAD proposed forms at the boundary from 124 starts. r²SCAN relaxed 7 of those forms, mostly the likeliest to be lowest. The perfect crystal, in a cell of 96 sites, was searched likewise. Throughout, the perfect crystal included, the guest replaces one Al atom. It may prefer another sort of site, which isn't compared here. A guest beside a vacancy wasn't tried, and a large one may lie lower there. Relaxations ran to 0.015 eV/Å, looser than the program's default, on 6 k-points with a Gaussian smearing of 0.25 eV. Each energy is a single point on 31 k-points, at a smearing of 0.15 eV, with a search for lower electronic states, extrapolated to no smearing. In those the program solves a few k-points and interpolates to the rest, which isn't its default, and the search's trials take a coarser mesh. The other cells' meshes are about as dense. The other methods are such single points on r²SCAN's lowest structures, scaled to their own volume of CuAl2: PBEsol (360 eV, lengths × 1.0011) and RPBE (360 eV, lengths × 1.0199). Neighbours are an element's atoms up to 1.25 times as far as its nearest. A Bader charge is left out where the program warned that the basins are ill-defined. A segregation energy is a form's energy less that of the guest's lowest form in the perfect crystal, so a negative one means that the boundary binds it. Whether the guest would dissolve or precipitate isn't tested.", "known_errors": "In our tests on 6 cases in conducting compounds, twice the area moved the lowest segregation energy by 0.03 eV on average (3% of the mean size, and at most 0.05 eV), and the change in the work of separation by 0.02 eV on average (2% of the mean size, and at most 0.03 eV). Harder searches on other potentials found a form over 0.05 eV lower, in the bulk or at the boundary, in 1 of 20 random cases, and on the faces in 1 of 20. The wider cells were of NiAl, RuAl and TiN, the searches were in those, ZrN and TaN, and neither had a silicide or an antisite.", "lab_check": "Too few measurements could be compared to pass or fail our segregation energies in conducting compounds. Against the only one, a loosely measured free energy in NiAl, r²SCAN bound the guest too strongly, by 438% of the measured size.", "clean_boundary": {"method": "r²SCAN", "crystal": "θ phase", "disorientation_deg": 59.03, "energy_J_m2": 0.232, "excess_volume_A": 0.06, "work_of_separation_J_m2": 2.27, "roomiest_hole_radius_A": 2.33, "roomiest_hole_radius_in_the_bulk_A": 1.85, "repeat_in_coincidence_cells": 2, "found_by": "A search of 14,672 trials on interatomic potentials, ranked by the learned PET-MAD, varied the grains' slide, the boundary's number of atoms and its repeat, at the crystal's composition. r²SCAN relaxed the lowest candidates, and this is the lowest of those that ended soundly, or the simplest that ties with it."}, "in_the_perfect_crystal": [{"form": "in place of Al", "r²SCAN": {"site_without_the_guest": {"neighbours": "4 Cu at a mean 2.56 Å and 11 Al at a mean 3.04 Å", "Voronoi_volume_A3": 15.6}, "guest_to_neighbours_A": {"Cu": [2.65, 2.65, 2.65, 2.65], "Al": [2.74, 2.98, 2.98, 3.08, 3.08, 3.08, 3.08, 3.21, 3.22, 3.33, 3.33]}, "guest_Voronoi_volume_A3": 16.8, "largest_move_of_the_host_A": 0.17, "guest_Bader_charge_e": -0.36}}], "at_the_boundary": [{"form": "in place of Al, 1.0 Å from the plane (the roomiest site)", "such_places_per_nm2": 1.21, "r²SCAN": {"site_without_the_guest": {"neighbours": "3 Cu at a mean 2.65 Å and 9 Al at a mean 3.03 Å", "Voronoi_volume_A3": 17.6}, "guest_to_neighbours_A": {"Cu": [2.56, 2.7, 2.9], "Al": [2.74, 2.99, 3.05, 3.06, 3.18, 3.18, 3.21, 3.33, 3.36, 3.4]}, "guest_Voronoi_volume_A3": 19.2, "largest_move_of_the_host_A": 0.21, "segregation_energy_eV": -0.29}}, {"form": "in place of Al, 1.3 Å from the plane", "such_places_per_nm2": 1.21, "r²SCAN": {"site_without_the_guest": {"neighbours": "4 Cu at a mean 2.68 Å and 9 Al at a mean 2.99 Å", "Voronoi_volume_A3": 16.2}, "guest_to_neighbours_A": {"Cu": [2.62, 2.65, 2.65, 3.1], "Al": [2.81, 2.91, 3.04, 3.13, 3.19, 3.19, 3.19, 3.2, 3.32, 3.36]}, "guest_Voronoi_volume_A3": 18.1, "largest_move_of_the_host_A": 0.31, "guest_Bader_charge_e": -0.37, "segregation_energy_eV": -0.14}}, {"form": "in place of Al, 3.1 Å from the plane", "such_places_per_nm2": 1.21, "r²SCAN": {"site_without_the_guest": {"neighbours": "4 Cu at a mean 2.55 Å and 11 Al at a mean 3.07 Å", "Voronoi_volume_A3": 15.7}, "guest_to_neighbours_A": {"Cu": [2.63, 2.64, 2.64, 2.65, 3.23], "Al": [2.74, 3.04, 3.09, 3.11, 3.11, 3.17, 3.18, 3.2, 3.23, 3.36, 3.36]}, "guest_Voronoi_volume_A3": 17.0, "largest_move_of_the_host_A": 0.23, "segregation_energy_eV": 0.01}}, {"form": "in place of Al, 2.0 Å from the plane", "such_places_per_nm2": 1.21, "r²SCAN": {"site_without_the_guest": {"neighbours": "4 Cu at a mean 2.61 Å and 9 Al at a mean 2.98 Å", "Voronoi_volume_A3": 16.0}, "guest_to_neighbours_A": {"Cu": [2.58, 2.62, 2.63, 2.99], "Al": [2.75, 2.77, 2.92, 2.98, 3.16, 3.25, 3.28, 3.29, 3.3]}, "guest_Voronoi_volume_A3": 17.8, "largest_move_of_the_host_A": 0.2, "segregation_energy_eV": 0.04}}, {"form": "in place of Al, 0.9 Å from the plane", "such_places_per_nm2": 1.21, "r²SCAN": {"site_without_the_guest": {"neighbours": "5 Cu at a mean 2.78 Å and 11 Al at a mean 3.05 Å", "Voronoi_volume_A3": 16.0}, "guest_to_neighbours_A": {"Cu": [2.62, 2.7, 2.92, 3.15, 3.24], "Al": [2.84, 2.88, 2.9, 2.99, 3.12, 3.12, 3.19, 3.2, 3.27, 3.27, 3.55]}, "guest_Voronoi_volume_A3": 17.8, "largest_move_of_the_host_A": 0.27, "segregation_energy_eV": 0.06}}, {"form": "in place of Al, 1.1 Å from the plane", "such_places_per_nm2": 1.21, "r²SCAN": {"site_without_the_guest": {"neighbours": "3 Cu at a mean 2.55 Å and 10 Al at a mean 2.98 Å", "Voronoi_volume_A3": 15.9}, "guest_to_neighbours_A": {"Cu": [2.56, 2.68, 2.69], "Al": [2.86, 2.89, 2.97, 3.06, 3.07, 3.13, 3.16, 3.17, 3.21, 3.22, 3.58]}, "guest_Voronoi_volume_A3": 17.5, "largest_move_of_the_host_A": 0.33, "segregation_energy_eV": 0.13}}, {"form": "in place of Al, 0.7 Å from the plane (the tightest site)", "such_places_per_nm2": 1.21, "r²SCAN": {"site_without_the_guest": {"neighbours": "6 Cu at a mean 2.57 Å and 6 Al at a mean 2.82 Å", "Voronoi_volume_A3": 13.7}, "guest_to_neighbours_A": {"Cu": [2.59, 2.61, 2.64, 2.71, 2.81, 2.81], "Al": [2.71, 2.81, 2.94, 2.98, 3.11, 3.13]}, "guest_Voronoi_volume_A3": 16.0, "largest_move_of_the_host_A": 0.49, "segregation_energy_eV": 0.51}}], "lowest_form": {"segregation_energy_eV": {"r²SCAN": -0.29, "PBEsol": -0.22, "RPBE": -0.23}, "agreement": "The methods agree on the sign. In r²SCAN, PBEsol and RPBE the boundary binds the guest. They span 0.07 eV, or 24% of the largest."}, "cohesion": {"method": "The cell is parted at the weakest cut that was found for the clean boundary (others may be as weak) by 13 Å of vacuum, with a dipole correction, and relaxed. The change in the work of separation is the guest's energy on the faces less that in its lowest form at the boundary (Rice and Wang's measure), so a positive one strengthens it and a negative one embrittles it. This is ideal brittle parting, with no plasticity, and it matters only as far as the guest gathers there. r²SCAN relaxed 5 of the potential's forms on the faces.", "lab_check": "Too few measurements could be compared to pass or fail our changes to cohesion in conducting compounds. r²SCAN had the right sign for 0 of 2 guests that mechanical tests find to strengthen NiAl's boundaries, or for 2 of 2 with the guest left where the cut finds it. No other compound was checked.", "doubts": ["Some of these results are doubtful; see the notes after them."], "with_the_guest_in_its_lowest_form_on_or_just_under_either_face": {"form": "in place of Al, 0.3 Å beyond the outermost plane of a face", "r²SCAN": {"site_without_the_guest": {"neighbours": "2 Cu at a mean 2.56 Å and 4 Al at a mean 2.90 Å"}, "guest_to_neighbours_A": {"Cu": [2.7, 2.9], "Al": [2.83, 2.9, 3.12, 3.48]}, "largest_move_of_the_host_A": 0.12, "guest_Bader_charge_e": -0.06, "change_in_work_function_eV": -0.09, "segregation_energy_eV": -1.57}, "change_in_work_of_separation_eV_per_guest": {"r²SCAN": -1.28, "PBEsol": -1.11, "RPBE": -1.19}, "at_this_coverage": {"r²SCAN": {"J_m2": -0.25, "percent_of_the_clean_work": -10.9}}, "agreement": "The methods agree on the sign. In r²SCAN, PBEsol and RPBE it lowers the work of separation of the boundary. They span 0.17 eV, or 13% of the largest."}, "with_the_guest_left_where_that_cut_finds_it": {"form": "in place of Al, 0.1 Å beneath the outermost plane of a face", "r²SCAN": {"site_without_the_guest": {"neighbours": "2 Cu at a mean 2.51 Å and 7 Al at a mean 2.86 Å"}, "guest_off_that_site_A": 1.05, "guest_to_neighbours_A": {"Cu": [2.66, 2.85], "Al": [2.73, 2.85, 2.92]}, "largest_move_of_the_host_A": 1.76, "guest_Bader_charge_e": -0.4, "change_in_work_function_eV": 0.06, "segregation_energy_eV": -0.85}, "change_in_work_of_separation_eV_per_guest": {"r²SCAN": -0.57, "PBEsol": -0.54, "RPBE": -0.45}, "at_this_coverage": {"r²SCAN": {"J_m2": -0.11, "percent_of_the_clean_work": -4.9}}, "agreement": "The methods agree on the sign. In r²SCAN, PBEsol and RPBE it lowers the work of this parting, which isn't the easiest. They span 0.12 eV, or 21% of the largest."}, "notes_on_the_results": {"doubts": ["Relaxed again without the guest, the host of the lowest form on the faces ends in another form, 0.10 eV below the clean parted cell in r²SCAN. The guest's energies there count from that host. If it takes that form only once the guest has gone, they're too high by as much.", "Relaxed again without the guest, the host of the form that the cut leaves ends in another form, 0.13 eV below the clean parted cell in r²SCAN. The guest's energies there count from that host. If it takes that form only once the guest has gone, they're too high by as much.", "So its faces are metastable, and the value of a guest that disturbs them is unsure by up to about 0.7 eV."]}}, "structure": {"about": "The lowest form at the boundary, relaxed in r²SCAN, in Å, from the guest outwards. The boundary is normal to z.", "cell": [[8.487, 4.875, 0.0], [0.0, 9.75, 0.0], [0.0, 0.0, 24.134]], "atoms": "Sn 0.00 0.00 0.00; Cu 2.14 1.08 -0.91; Cu -2.24 1.21 -0.90; Al -1.04 -2.37 0.89; Cu -0.10 1.22 2.63; Al -1.21 2.58 0.89; Al -0.06 2.54 -1.70; Al -0.04 -2.52 -1.74; Al 2.04 2.01 1.37; Al 0.68 -1.13 2.90; Al -2.24 -0.03 2.30; Al 1.33 -0.12 -3.05; Al 2.89 -1.36 -1.04; Al -1.34 -0.07 -3.12; Al -2.97 -1.22 -1.23; Al 2.10 -2.63 1.29; Cu -3.43 -1.96 1.06; Al 4.17 0.54 0.38; Cu 2.08 2.31 -3.02; Cu -2.21 -3.65 -0.84; Cu -2.13 2.32 -3.10; Cu 2.10 -2.58 -3.04; Cu 0.02 -3.69 2.60; Al 2.71 3.51 -0.91; Cu -2.14 -2.54 -3.10; Al 3.42 -1.07 2.92; Al 0.50 3.64 2.87; Al 2.01 1.19 4.14; Al -2.22 -2.47 3.50; Al -2.26 2.53 3.50; Al -0.10 -4.89 -0.12; Al -0.89 -0.02 4.85; Al 4.22 1.06 -2.42; Al -0.03 2.24 -4.50; Cu 4.12 1.27 2.71; Al -0.02 -2.62 -4.52; Cu 1.99 4.68 1.31; Cu -0.12 2.39 4.87; Cu -0.09 -2.49 4.82; Cu 2.11 -1.38 -5.12; Al -2.20 -4.86 2.07; Cu -2.14 -1.35 -5.19; Al 4.23 -1.29 -3.72; Al 1.33 4.77 -3.03; Al -0.03 -0.09 -5.81; Al 3.48 3.72 2.96; Al 2.87 1.07 -5.12; Al -1.33 -4.92 -3.13; Al 2.01 -1.17 5.53; Al -2.91 1.09 -5.17; Al -3.57 0.04 4.92; Cu 2.07 5.96 -0.89; Cu 2.10 3.50 -5.11; Cu -2.15 3.52 -5.17; Al 4.22 3.59 -3.75; Al -2.82 -6.04 -1.19; Al 4.24 5.35 0.39; Cu 4.12 -2.43 4.89; Cu 4.14 2.41 4.91; Al -0.88 -4.88 4.85; Al 2.01 3.70 5.53; Cu -0.11 -1.28 6.91; Al -2.92 -3.78 -5.17; Al 0.66 1.15 6.94; Al -2.24 2.34 6.30; Al -2.22 -2.54 6.30; Cu 2.09 -0.17 -7.19; Al -0.01 4.78 -5.80; Al 2.03 6.02 4.16; Cu -2.16 -0.15 -7.28; Al 1.30 2.22 -7.19; Al 4.21 5.92 -2.42; Al -1.36 2.24 -7.24; Al -3.55 -4.85 4.90; Al 1.31 -2.66 -7.20; Cu -0.11 3.59 6.94; Cu -3.72 -6.81 0.93; Al 3.36 1.19 6.97; Al -1.36 -2.61 -7.26; Cu 4.09 6.15 2.71; Al 0.65 -3.72 6.93; Al -2.23 0.00 7.59; Al 4.22 -1.45 -6.56; Cu 4.13 -1.24 6.98; Al 2.87 5.94 -5.13; Al 4.22 3.42 -6.57; Al -0.04 -0.21 -8.61; Al 2.00 -1.34 8.35; Cu 2.10 4.69 -7.20; Cu 4.13 3.62 6.97; Cu -0.12 -0.08 9.01; Cu -2.12 -5.01 -7.23; Al 4.22 1.06 -7.94; Al -2.23 -4.88 7.60; Al 2.01 3.54 8.37; Al -0.92 2.30 8.99; Al -0.91 -2.57 8.99; Cu 2.11 1.00 -9.36; Al 2.71 -1.45 -9.18; Al 0.01 4.57 -8.63; Al -2.93 -1.51 -9.22; Cu -2.28 1.06 -9.47; Al 3.36 6.07 6.97; Al 2.00 1.19 9.68; Cu 4.14 -0.05 9.06; Al -3.58 2.38 9.06; Al -3.57 -2.51 9.05; Al 2.81 3.34 -9.17; Cu -0.12 4.80 9.01; Al -0.08 -2.63 -9.96; Al -0.11 2.16 -10.15; Cu -2.17 -3.85 -9.45; Al 2.01 -3.67 9.67; Al -2.23 -0.25 10.37; Al 4.20 5.98 -7.93; Al 0.63 -1.41 10.91; Cu 1.08 -0.57 -10.99; Cu 4.14 4.84 9.04; Cu 2.12 5.87 -9.37; Cu -0.05 1.03 11.27; Al -1.35 -0.33 -11.24; Al 0.60 3.43 10.90; Al -2.79 -6.29 -9.17; Al 3.48 -1.22 11.16; Al -2.22 -5.01 10.39; Cu -0.05 -3.81 11.23; Cu 1.36 4.21 -11.08; Cu 4.15 1.20 11.17; Al 2.11 1.73 -11.69; Al 3.42 3.61 11.07; Al -2.17 2.29 11.80; Al 2.02 -3.09 -11.69; Al -4.24 -4.59 -10.71; Al -1.15 -5.21 -11.21; Al 4.13 4.90 -10.78; Al -2.26 -2.70 -12.06; Cu 4.15 6.04 11.17; Cu -4.21 -7.28 -10.80"}, "run_times": ["relaxations with the learned potential PET-MAD, which propose the guest's sites, 3 runs (96 to 138 atoms): 87 to 440 s each on 16 vCPUs (AMD EPYC, Intel Xeon).", "r²SCAN relaxation, 19 runs (96 to 138 atoms): 84 to 895 s each on 8 vCPUs (AMD EPYC, AMD EPYC 9755, Intel Xeon).", "r²SCAN single point, with a search for lower electronic states, in the DFT code, 2 runs (96 atoms): 308 to 375 s each on 8 vCPUs (AMD EPYC).", "PBEsol stresses of the perfect crystal, for its lattice, in the DFT code (6 atoms): 51 s on 16 vCPUs (AMD EPYC).", "PBEsol single point, with a search for lower electronic states, in the DFT code, 2 runs (96 atoms): 158 to 229 s each on 8 vCPUs (AMD EPYC, Intel Xeon).", "RPBE stresses of the perfect crystal, for its lattice, in the DFT code (6 atoms): 49 s on 16 vCPUs (AMD EPYC).", "RPBE single point, with a search for lower electronic states, in the DFT code, 2 runs (96 atoms): 138 to 147 s each on 8 vCPUs (AMD EPYC).", "r²SCAN single point, with a search for lower electronic states, in the DFT code, 4 runs (138 atoms): 32 to 53 s each on one H100.", "r²SCAN single point, with a search for lower electronic states, in the DFT code, 9 runs (138 atoms): 352 to 1,834 s each on 16 vCPUs (AMD EPYC, Intel Xeon).", "PBEsol single point, with a search for lower electronic states, in the DFT code, 3 runs (138 atoms): 191 to 373 s each on 16 vCPUs (AMD EPYC, Intel Xeon).", "PBEsol single point, with a search for lower electronic states, in the DFT code, 3 runs (138 atoms): 16 to 20 s each on one H100.", "RPBE single point, with a search for lower electronic states, in the DFT code, 3 runs (138 atoms): 305 to 421 s each on 16 vCPUs (AMD EPYC, Intel Xeon).", "RPBE single point, with a search for lower electronic states, in the DFT code (138 atoms): 16 s on one H200.", "r²SCAN single point, with a search for lower electronic states, in the DFT code (138 atoms): 51 s on one H200.", "r²SCAN relaxation, 2 runs (138 atoms): 11 to 16 s each on one H100.", "RPBE single point, with a search for lower electronic states, in the DFT code, 3 runs (138 atoms): 20 to 23 s each on one H100.", "PBEsol single point, with a search for lower electronic states, in the DFT code (138 atoms): 28 s on one H200."]}